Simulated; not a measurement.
{"formula": "Sr2Ir4ZnGe3", "space_group": "P-4m2", "property": "relaxed structure and formation energy", "method": {"name": "r²SCAN", "program": "our DFT code", "known_error": "On alloys and other crystals with few anions or none in our tests, it missed measured formation enthalpies by 0.05 eV per atom and volumes by 1.5% on average. Its competing phases and elements may have used any of our builds. Put on one zero, their energies agreed within 0.13 meV per atom in nine of ten, but about one magnetic run in fifty ended in another state."}, "notes": ["A learned potential took the relaxation's first steps, and DFT finished it. No distortion of lower symmetry was looked for, except any that an order of spins or orbitals brings, so the crystal may be unstable against one.", "The values with spin–orbit coupling rest on a further run, with no atom moved. All the others leave it out. In our tests on six compounds, our DFT code and VASP differed by 0.01 eV per atom on average in the coupling's effect on the formation energy.", "The hull is built from a list of measured and predicted phases of these elements, in the same method. Most of those were relaxed by a learned potential and then loosely by DFT, which in a few left the potential's cell as it was.", "In our tests the cohesive energies of 22 transition metals missed by 0.4 eV per atom on average, and a compound carries its elements' errors in proportion.", "The states at the Fermi level are averaged over about 0.1 eV.", "A label such as Ir1 counts that element's sites, in the structure's order.", "The formation energy is relative to fcc Sr (ferromagnetic in r²SCAN, unlike the real metal; the moments lower that metal by about 8 meV per Sr atom), fcc Ir, hcp Zn and diamond Ge.", "Our list of phases has no other structure of this formula, so none was compared."], "values": {"formation_energy_eV_per_atom": -0.629, "energy_above_hull_meV_per_atom": 7, "cohesive_energy_eV_per_atom": 5.15, "band_gap_eV": 0.0, "states_at_fermi_level_per_eV_per_atom": 0.34, "unenhanced_sommerfeld_coefficient_mJ_per_K2_per_mol_of_atoms": 0.8, "density_g_per_cm3": 10.93, "volume_Å3_per_atom": 18.65, "magnetic_order": "none", "formation_energy_with_spin_orbit_eV_per_atom": -0.607, "band_gap_with_spin_orbit_eV": 0.0, "states_at_fermi_level_with_spin_orbit_per_eV_per_atom": 0.36, "dimensions_of_bonding": 3, "is_polar": false, "nearest_neighbours_Å": {"Ir–Ge": 2.49, "Ir–Zn": 2.52, "Sr–Ir": 3.24}, "neighbours": {"Sr": "8 Ir (4 at 3.24 and 4 at 3.36 Å), 6 Ge (4 at 3.28 and 2 at 3.33 Å) and 2 Zn at 3.33 Å [1 more Ge at 3.89 Å]", "Ir1 and Ir2": "4 Ge at 2.49 Å, 4 Ir at 3.01 Å and 4 Sr at 3.36 Å", "Ir3": "3 Ge (1 at 2.51 and 2 at 2.52 Å), 2 Zn at 2.52 Å and 4 Sr at 3.24 Å", "Zn": "4 Ir at 2.52 Å, 4 Ge at 3.01 Å and 4 Sr at 3.33 Å [distorted cuboctahedron]", "Ge1": "4 Ir at 2.52 Å, 4 Zn at 3.01 Å and 4 Sr at 3.33 Å [distorted cuboctahedron]", "Ge2": "5 Ir (4 at 2.49 and 1 at 2.51 Å) and 4 Sr at 3.28 Å [1 more Sr at 3.89 Å]"}, "shortest_distances_of_other_pairs_Å": {"Ge–Ge": 3.97}, "lowest_mixture_of_other_formulas": [{"formula": "SrIr2Ge2", "space_group": "I4/mmm", "share_of_atoms": 0.75, "formation_energy_eV_per_atom": -0.721, "structure_is_from": "the Materials Project"}, {"formula": "SrIr2Zn3", "space_group": "P6/mmm", "share_of_atoms": 0.2, "formation_energy_eV_per_atom": -0.383, "structure_is_by_analogy": true}, {"formula": "SrIr2", "space_group": "P4_132", "share_of_atoms": 0.05, "formation_energy_eV_per_atom": -0.379, "structure_is_from": "our own calculations"}], "energy_above_that_mixture_meV_per_atom": 7}, "structure": {"cell": {"a": 4.254, "c": 10.307}, "sites": [["Sr", "2g", 0, 0.5, 0.2518], ["Ir", "1a", 0, 0, 0], ["Ir", "1b", 0.5, 0.5, 0], ["Ir", "2g", 0, 0.5, 0.6308], ["Zn", "1c", 0.5, 0.5, 0.5], ["Ge", "1d", 0, 0, 0.5], ["Ge", "2g", 0, 0.5, 0.874]], "relaxed_in": "r²SCAN", "before_relaxation": {"source": "a calculated one from the Alexandria database", "space_group": "P-4m2", "cell": {"a": 4.283, "c": 10.438}, "sites": [["Sr", "2g", 0, 0.5, 0.2515], ["Ir", "1a", 0, 0, 0], ["Ir", "1b", 0.5, 0.5, 0], ["Ir", "2g", 0, 0.5, 0.6321], ["Zn", "1c", 0.5, 0.5, 0.5], ["Ge", "1d", 0, 0, 0.5], ["Ge", "2g", 0, 0.5, 0.8737]]}}, "notes_on_the_results": {"notes": ["The relaxed crystal is itself among the listed phases, one from Alexandria.", "No lower state came from starting with parallel or opposed spins."]}, "run_times": {"relaxation_and_ground_state": ["The learned potential PET-MAD, first guess at the structure, which DFT may not use (10 atoms): 12 s on 4 vCPUs (AMD EPYC).", "Our DFT code, r²SCAN single point, 8 runs (10 atoms): from 13 s (192 k-points, light settings) to 36 s (192 k-points, spin-polarised, light settings) on 4 vCPUs (AMD EPYC), summing to 2.9 min.", "Our DFT code, r²SCAN single point, 4 runs (20 atoms, spin-polarised, light settings): from 18 s (98 k-points) to 47 s (96 k-points) on 16 vCPUs, summing to 1.8 min.", "Our DFT code, r²SCAN relaxation (10 atoms, 196 k-points, 5 steps): 29 s on 4 vCPUs (AMD EPYC).", "Our DFT code, r²SCAN single point with band energies (10 atoms, 256 k-points, bands at 126 k-points): 15 s on 16 vCPUs (AMD EPYC).", "Our DFT code, r²SCAN single point with density of states (10 atoms, 147 k-points, 1,176-point k-mesh for the density of states): 35 s on 4 vCPUs (AMD EPYC).", "Our DFT code, r²SCAN+SOC single point with density of states (10 atoms, 147 k-points, 1,176-point k-mesh for the density of states): 38 s on 16 vCPUs (AMD EPYC).", "Together these used 59 vCPU-minutes."]}}